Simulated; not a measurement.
{"formula": "Sr6YAl(BO3)6", "space_group": "R-3", "property": "refractive index and optical absorption", "method": {"name": "r²SCAN by independent particles, moved to HSE06's gap, without excitons, local fields, phonons or spin–orbit coupling", "program": "dft", "known_error": "In our tests on 54 crystals with direct gaps over 1.2 eV, it missed the refractive index measured below the gap by 3% on average, while Abbe numbers were about a quarter too high, and absorption near the edge was often only half the measured."}, "notes": ["The onsets share the error of HSE06's gap. In our tests on 19 crystals other than halides to which it gave over 6 eV, HSE06 missed the measured gap, mostly an edge of absorption, by 0.65 eV on average, and was usually too narrow.", "The remaining notes are on the crystal's structure and ground state.", "The gap in r²SCAN is typically 20 to 30% too narrow, by our tests."], "structure": {"cell": {"a": 12.163, "c": 9.088}, "sites": [["Sr", "18f", 0.042, 0.4724, 0.3045], ["Y", "3a", 0, 0, 0], ["Al", "3b", 0, 0, 0.5], ["B", "18f", 0.0573, 0.1901, 0.2439], ["O", "18f", 0.0088, 0.2633, 0.1949], ["O", "18f", 0.0312, 0.8701, 0.151], ["O", "18f", 0.0412, 0.1494, 0.3884]], "relaxed_in": "r²SCAN", "starting_structure": "a calculated one from the Materials Cloud three-dimensional crystals database, as copied in the data set Massive Atomic Diversity"}, "values": {"refractive_index_at_long_wavelengths": 1.71, "electronic_permittivity": 2.93, "refractive_index_at_589_nm": 1.73, "refractive_index_at_589_nm_by_polarisation": {"across c": 1.72, "along c": 1.73}, "birefringence_at_long_wavelengths": 0.009, "birefringence_at_589_nm": 0.009, "abbe_number": 66, "onset_of_direct_absorption_at_1_per_μm_eV": 7.39, "onset_above_band_gap_eV": 0.57, "onset_of_direct_absorption_at_10_per_μm_eV": 7.57, "direct_absorption_at_589_nm_per_μm": 0, "efficiency_of_an_ideal_solar_cell_0.5_μm_thick_by_direct_absorption_percent": 0.0}, "ground_state": {"method": "r²SCAN", "program": "dft", "energy_above_hull_meV_per_atom": 0, "magnetic_order": "none"}, "notes_on_the_results": {"notes": ["Every transition is moved up by 1.07 eV, which makes the least direct gap 6.85 eV, as in HSE06. The band gap in HSE06 is 6.82 eV, and without phonons nothing is absorbed between the two.", "The transition across r²SCAN's least direct gap, at Γ, is forbidden or nearly so: its Kane energy 2|p|²/m is under 0.01 eV. The first transition at that point whose mean Kane energy is 1 eV or more lies 0.65 eV higher.", "Direct absorption that is under 1 per μm, but can still matter in a thick piece, begins at the least direct gap of 6.85 eV.", "Some polarisation reaches 1 per μm at 7.30 eV, and at 7.42 eV all of them do, a spread of 0.11 eV. By axis, it is first reached at 7.42 eV across c and 7.30 eV along c.", "Up to 14 eV, the mean ε₂, smoothed, has a peak of 4.1 at 10.7 eV."]}, "run_times": {"this_property": ["HSE06 single point with band energies (32 atoms, 3×3×3 k-mesh, bands at 1 k-point): 65 s on 16 vCPUs (AMD EPYC).", "r²SCAN single point with independent-particle optics (32 atoms, 54 k-points, 128 empty bands): 9.3 min on 4 vCPUs (AMD EPYC).", "r²SCAN single point with independent-particle optics (32 atoms, 54 k-points, 1 k-point for the optics, 97 empty bands): 7 s on 16 vCPUs (AMD EPYC).", "Together these used 56 vCPU-minutes."]}}